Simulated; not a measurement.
{"formula": "Pd8In2Se", "space_group": "P4/mmm", "property": "surface energy and work function", "of": {"face": "(1 0 1)", "termination": "half a plane of Pd, with Pd at 0.54 Å and Pd at 0.68 Å beneath it as cut"}, "method": {"name": "r²SCAN on a slab", "program": "dft", "known_error": "In our r²SCAN tests, work functions were 0.2 eV too low on average and up to 0.7 (37 faces of 16 crystals), and five elements' mean surface energies within 21% of measurement; compounds' are untested."}, "notes": ["The surface stress is rough: in our test on one face of a metal, it went from 0.8 to 1.9 N/m with the mesh and the thickness.", "The cut leaves half of one plane on each side, and a face that ends in a whole plane can have very different values.", "The cut breaks 27.5 Pd–Pd (2.82 to 3.12 Å), 16.9 Pd–In (2.80 to 2.85 Å) and 4.2 Pd–Se (2.55 Å) bonds per nm², for the two new faces together.", "The slab is bare and stoichiometric. A learned potential (PET-OMat) chose its cut and starting positions, from which r²SCAN relaxed it. A reconstruction may have been missed, and no other thickness was tried."], "structure": {"cell": {"a": 4.031, "c": 11.032}, "sites": [["Pd", "2e", 0, 0.5, 0.5], ["Pd", "2g", 0, 0, 0.3204], ["Pd", "4i", 0, 0.5, 0.1414], ["In", "2h", 0.5, 0.5, 0.3232], ["Se", "1a", 0, 0, 0]], "relaxed_in": "r²SCAN", "starting_structure": "a calculated one from the Materials Project", "slab": {"atoms": 66, "thickness_A": 11.4, "surface_cell": {"a": 8.06, "b": 11.74, "gamma": 90.0}}}, "values": {"surface_energy_J_per_m2": 1.32, "work_function_eV": 4.45, "tensile_surface_stress_averaged_over_directions_N_per_m": 1.0, "outer_atoms_move_out_from_slab_middle_A": {"Pd": -0.26}}, "ground_state": {"method": "r²SCAN", "program": "dft", "energy_above_hull_meV_per_atom": 0, "magnetic_order": "none"}, "notes_on_the_results": {"notes": ["Another cut of this face gives 1.33 J/m², as the mean of its two sides."]}, "run_times": {"this_property": ["The learned potential PET-OMat, first guess at the structure, which DFT may not use (11 atoms): 11 s on 4 vCPUs (AMD EPYC).", "The learned potential PET-OMat, screening and relaxations of candidate slabs, 3 runs (at most 112 atoms): from 28 s (1 face) to 5.3 min (13 faces) on 16 vCPUs (AMD EPYC), summing to 7.4 min.", "r²SCAN relaxation in a fixed cell, 4 runs (cell with vacuum, 4 steps): from 16 s (22 atoms, 49 k-points) to 1.9 min (66 atoms, 20 k-points) on 16 vCPUs (AMD EPYC), summing to 4.1 min.", "r²SCAN single point, 8 runs: from 17 s (11 atoms, 1,190 k-points) to 83 s (66 atoms, 35 k-points, cell with vacuum) on 16 vCPUs (AMD EPYC), summing to 6.0 min.", "Together these used 4.7 vCPU-hours.", "These runs were for 4 cuts of its faces together."]}}